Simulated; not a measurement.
{"formula": "Mn5Fe(PO4)6", "space_group": "P1", "property": "Bader charges", "method": {"name": "r²SCAN+U (U = 1.7 eV on Mn and 2.5 eV on Fe), with Bader's analysis of the density", "program": "our DFT code", "known_error": "In our tests on over 100 crystals, our DFT code's and VASP's mean charges of an element differed by 0.01 e in the median, and by about 0.3 e at most, in perchlorates, where our DFT code's match a calculation with all the electrons."}, "notes": ["Sites are numbered by element in the order of the structure's list, and are given only where an element's atoms differ by 0.05 e or more.", "A Bader charge is not an oxidation state: in a salt it's usually smaller, and in an alloy it also counts how the atoms share the space.", "Our own script averages the atoms' charges, and gives any maximum of the density on a bond between two like atoms of a non-metal or metalloid to those atoms.", "The remaining notes are on the crystal's structure and ground state.", "In our tests on oxides, the gap in r²SCAN with a U missed measured ones by 0.5 eV on average, and was about as often too wide as too narrow.", "r²SCAN+U can choose the wrong magnetic order, or give one to a crystal that really has none.", "With a U, an order of the d orbitals can distort a crystal far more than it really does."], "caution": "The crystal's structure or ground state is in some doubt; see the notes after the results.", "structure": {"cell": {"a": 8.411, "b": 8.438, "c": 8.47, "alpha": 60.41, "beta": 60.43, "gamma": 89.81}, "sites": [["Mn", "1a", 0, 0, 0], ["Mn", "1a", 0.0663, 0.352, 0.2981], ["Mn", "1a", 0.1404, 0.7118, 0.5774], ["Mn", "1a", 0.5006, 0.4968, 0.0051], ["Mn", "1a", 0.5728, 0.855, 0.2921], ["Fe", "1a", 0.6354, 0.2101, 0.5825], ["P", "1a", 0.3168, 0.1027, 0.0875], ["P", "1a", 0.3195, 0.8109, 0.7927], ["P", "1a", 0.3201, 0.4025, 0.4921], ["P", "1a", 0.8147, 0.6014, 0.5111], ["P", "1a", 0.8215, 0.8909, 0.7909], ["P", "1a", 0.8266, 0.3206, 0.0731], ["O", "1a", 0.0014, 0.6728, 0.4808], ["O", "1a", 0.0061, 0.4804, 0.852], ["O", "1a", 0.0075, 0.8529, 0.6721], ["O", "1a", 0.1325, 0.0553, 0.1059], ["O", "1a", 0.1364, 0.8414, 0.9285], ["O", "1a", 0.137, 0.2447, 0.6939], ["O", "1a", 0.3103, 0.2713, 0.118], ["O", "1a", 0.3132, 0.6131, 0.9632], ["O", "1a", 0.317, 0.4316, 0.2966], ["O", "1a", 0.3254, 0.7904, 0.6168], ["O", "1a", 0.3246, 0.9357, 0.2773], ["O", "1a", 0.3288, 0.5998, 0.4661], ["O", "1a", 0.4988, 0.15, 0.878], ["O", "1a", 0.5021, 0.9714, 0.6611], ["O", "1a", 0.5039, 0.3708, 0.4734], ["O", "1a", 0.6348, 0.5259, 0.7396], ["O", "1a", 0.637, 0.3555, 0.1064], ["O", "1a", 0.6393, 0.7325, 0.9067], ["O", "1a", 0.7857, 0.7616, 0.3454], ["O", "1a", 0.8044, 0.9013, 0.9757], ["O", "1a", 0.8114, 0.1259, 0.0966], ["O", "1a", 0.8372, 0.0854, 0.613], ["O", "1a", 0.8386, 0.4384, 0.4757], ["O", "1a", 0.844, 0.3024, 0.2527]], "relaxed_in": "r²SCAN+U (U = 1.7 eV on Mn and 2.5 eV on Fe)", "starting_structure": "a calculated one from the Materials Project"}, "values": {"mean_charges_e": {"Mn": 1.91, "Fe": 2.07, "P": 3.9, "O": -1.46}, "charges_of_unlike_sites_e": {"Mn1": 1.99, "Mn2": 1.65, "Mn3": 2.15, "Mn4": 2.14, "Mn5": 1.64, "O1": -1.41, "O2": -1.42, "O3": -1.42, "O4": -1.48, "O5": -1.47, "O6": -1.52, "O7": -1.43, "O8": -1.43, "O9": -1.43, "O10": -1.43, "O11": -1.43, "O12": -1.43, "O13": -1.5, "O14": -1.5, "O15": -1.49, "O16": -1.42, "O17": -1.41, "O18": -1.42, "O19": -1.53, "O20": -1.48, "O21": -1.47, "O22": -1.51, "O23": -1.51, "O24": -1.52}, "mean_basin_volumes_Å3": {"Mn": 8.7, "Fe": 7.5, "P": 2.8, "O": 15.0}}, "ground_state": {"method": "r²SCAN+U", "program": "our DFT code", "energy_above_hull_meV_per_atom": 48, "magnetic_order": "ferrimagnetic"}, "notes_on_the_results": {"notes": ["The remaining notes are on the crystal's structure and ground state.", "The crystal's relaxation began in space group R3 with 36 atoms in the primitive cell, and didn't keep that symmetry."]}, "run_times": {"this_property": ["Our DFT code, r²SCAN+U single point with Bader charges (36 atoms, 5×5×5 k-mesh, spin-polarised): 4.2 min on 16 vCPUs (AMD EPYC)."]}}